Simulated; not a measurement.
{"formula": "Ni5CuGa6", "space_group": "Cmmm", "property": "orbital make-up of the electronic states", "method": {"name": "r²SCAN, with Löwdin's projections of the states", "program": "our DFT code", "known_error": "In our tests on 61 crystals, our DFT code and VASP agreed within 0.05 eV on a centre and 1 point on a share nine times in ten, but another choice of orbitals often changes a share by 10 to 60% of itself, and typically moves a centre by 0.1 eV, or by 0.3 for an early metal's d and 0.7 for a metal's p."}, "notes": ["Our DFT code projects the states on free atoms' orbitals, made orthogonal by Löwdin's method, and our own script averages over energy, so counts and shares are approximate.", "A shell's centre is the mean energy of the middle 80% of its filled states, over all its element's atoms, and its marks are the means around their 10% and 90% points. Its count includes its share of the bonds, so a formally empty shell has one too.", "Energies are from the Fermi level, and states are counted down to −12 eV, or −17 for Ga 4s and Ga 4p. A shell may have gaps between its marks, so its centre is a mean and needn't be a level. Weight in a distant band can pull a mark far out, and the centre too.", "Densities of states are of both spins, and are converged to about 5%, except beside narrow peaks and in dips. Those at the Fermi level are averaged over about 0.1 eV, so beside a steep edge they take in its tail.", "The rest of the states lies in shells that aren't named, such as most elements' outer s, or in no orbital, as between the atoms. Most metals' empty p shells aren't projected on, so their neighbours' counts and shares take in part of that weight."], "values": {"filled_shells": {"Ni 3d": {"electrons_per_atom": 8.9, "centre_eV": -2.19, "lower_mark_eV": -3.9, "upper_mark_eV": -1.0}, "Cu 3d": {"electrons_per_atom": 9.7, "centre_eV": -4.01, "lower_mark_eV": -5.2, "upper_mark_eV": -2.7}, "Ga 4s": {"electrons_per_atom": 1.1, "centre_eV": -7.88, "lower_mark_eV": -11.1, "upper_mark_eV": -3.8}, "Ga 4p": {"electrons_per_atom": 2.4, "centre_eV": -4.81, "lower_mark_eV": -9.5, "upper_mark_eV": -1.2}}, "states_at_the_fermi_level_per_eV_per_atom": 0.34, "mean_states_per_eV_per_atom_in_ranges_from_the_fermi_level": {"−1.5 to 0 eV": 0.55, "−0.3 to 0 eV": 0.4, "0 to 0.3 eV": 0.3, "0 to 1.5 eV": 0.23}, "shares_at_the_fermi_level_percent": {"Ni 3d": 52, "Ga 4p": 32, "Ga 4s": 7, "Cu 3d": 2, "the rest": 7}, "states_at_the_fermi_level_per_eV_per_atom_of_its_element": {"Ni 3d": 0.43, "Cu 3d": 0.078, "Ga 4s": 0.048, "Ga 4p": 0.22}}, "structure": {"cell": {"a": 4.099, "b": 12.319, "c": 5.748}, "sites": [["Ni", "2a", 0, 0, 0], ["Ni", "4i", 0, 0.3367, 0], ["Ni", "4j", 0, 0.3349, 0.5], ["Cu", "2d", 0, 0, 0.5], ["Ga", "4l", 0, 0.5, 0.2463], ["Ga", "8n", 0, 0.1698, 0.2468]], "relaxed_in": "r²SCAN", "starting_structure": "a calculated one from the Alexandria database"}, "ground_state": {"method": "r²SCAN", "program": "our DFT code", "energy_above_hull_meV_per_atom": 73, "magnetic_order": "none"}, "notes_on_the_results": {"notes": ["Within 1.5 eV of the Fermi level the density of states, per eV and atom and averaged over about 0.1 eV, is highest (1.16) at the lower end of that range. Within 1.5 eV of the Fermi level it is lowest (0.16) at +1.10 eV."]}, "run_times": {"this_property": ["Our DFT code, r²SCAN single point with density of states (12 atoms, 486 k-points, 3,468-point k-mesh for the density of states): 49 s on 16 vCPUs (AMD EPYC)."]}}